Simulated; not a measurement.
{"formula": "TiTa3Al2C2", "space_group": "P3m1", "property": "Bader charges", "method": {"name": "r²SCAN, with Bader's analysis of the density", "program": "our DFT code", "known_error": "In our tests on over 100 crystals, our DFT code's and VASP's mean charges of an element differed by 0.01 e in the median, and by about 0.3 e at most, in perchlorates, where our DFT code's match a calculation with all the electrons."}, "notes": ["Sites are numbered by element in the order of the structure's list, and are given only where an element's atoms differ by 0.05 e or more.", "A Bader charge is not an oxidation state: in a salt it's usually smaller, and in an alloy it also counts how the atoms share the space.", "Our own script averages the atoms' charges, and gives any maximum of the density on a bond between two like atoms of a non-metal or metalloid to those atoms.", "Electrons between the atoms, as in an electride, count as an atom's unless the density has a maximum there.", "The values leave out spin–orbit coupling."], "values": {"mean_charges_e": {"Ti": 1.43, "Ta": 1.04, "Al": -0.28, "C": -1.99}, "charges_of_unlike_sites_e": {"Ta1": 0.99, "Ta2": 1.04, "Ta3": 1.08, "Al1": -0.15, "Al2": -0.41}, "mean_basin_volumes_Å3": {"Ti": 10.0, "Ta": 15.0, "Al": 17.8, "C": 11.3}}, "structure": {"cell": {"a": 3.065, "c": 13.911}, "sites": [["Ti", "1a", 0, 0, 0], ["Ta", "1a", 0, 0, 0.3229], ["Ta", "1b", "1/3", "2/3", 0.5037], ["Ta", "1b", "1/3", "2/3", 0.8257], ["Al", "1a", 0, 0, 0.6647], ["Al", "1b", "1/3", "2/3", 0.1609], ["C", "1c", "2/3", "1/3", 0.4131], ["C", "1c", "2/3", "1/3", 0.9174]], "relaxed_in": "r²SCAN", "starting_structure": "a calculated one from the Open Quantum Materials Database"}, "ground_state": {"method": "r²SCAN", "program": "our DFT code", "energy_above_hull_meV_per_atom": 9, "magnetic_order": "none"}, "run_times": {"this_property": ["Our DFT code, r²SCAN single point with Bader charges (8 atoms, 972 k-points): 36 s on 4 vCPUs (AMD EPYC)."]}}